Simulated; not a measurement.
{"film": "amorphous In–Zn oxide (In:Zn = 5:1)", "defect": "one added F", "series": "Added F atoms in amorphous In–Zn oxide (In:Zn = 5:1), from site to site", "method": "Plane-wave PAW DFT in our DFT code, at the one k-point (¼, ¼, ¼) and at the film's own fixed lattice. r²SCAN found the structures, with the middle of a smooth cutoff at 330 eV in the searches and then at 540 eV. HSE06, DD-PBE0 and HISS are single points at those structures, at 510 eV. DD-PBE0 has 1/ε∞ = 0.244 of exact exchange, by the film's calculated ε∞, and HISS is a double range-separated hybrid. An even number of electrons was relaxed without spin, and then tested for a lower magnetic state in r²SCAN, but not in the hybrids. \"HSE06, relaxed\" is no single point, but has each structure converged again in HSE06. At each charge DFT relaxed starting structures about the site. Where a first round of those gave a form of the wanted sort, with an even number of electrons, a learned potential proposed more. The lowest form of that sort was taken, which needn't be the lowest in the cell. Where hops were searched, it then settled, step by step, into any lower minimum that it reaches with its charge kept, either over less than 0.2 eV or, if that minimum is no hop away, by a way no higher than its lowest hop. The film wasn't annealed about it. Only the ion F⁻ was searched, between the film's atoms or in the place of an O that it pushes out. The first starts lay within about 3.5 Å of the chosen O, and were followed wherever they relaxed to. A formation energy has the Fermi level at the same method's conduction edge, counts F from ½F₂ at rest, and has Kumagai and Oba's correction for a charge's images. The edges are from a 2×2×2 mesh through Γ. Electrons that spread over more than a quarter of the atoms are the band's, and give no value. Atoms' charges and spins, lengths and harmonic wavenumbers are r²SCAN's, the last with all but the defect's own atoms held. A free energy adds the ideal gases, those atoms' modes and an O₂'s spin states, less the chosen O's three modes for each O of the film that those atoms include or replace, and no other change in the film's vibrations or edges. To see whether the glass itself had relaxed, each of r²SCAN's forms was undone and relaxed, which can miss a gain. A form one hop away wasn't, and may include one. It's the end of a hop that was recorded, and others may end lower. In, Ga and Zn count as bonded to O, F or N within 2.65, 2.35 and 2.5 Å, and to Cl within 0.35 more. Two anions are bonded within 2.1 Å, or 2.3 with Cl. A metal's count of O leaves out an added O₂. Its bond to O is broken or made if it passes that length by 0.15 Å on both sides. Coordinates are in Å from the middle of the defect's anions, or from the O that has most of a lone hole, as are a form's distances to the chosen site and to other forms. The film's change leaves out any atom that is added or taken out, with its bonds.", "film's_making": "The film is modelled by 7 cubic, periodic and stoichiometric cells of 174 atoms, with no surface and no hydrogen of their own. A learned potential cooled each from a melt, at 30 K/ps from 1,900 to 700 K, at no pressure. Most compositions were cooled more slowly, but those like this one then tend to crystallise. 1 more of this film's cells was dropped for beginning to crystallise. r²SCAN relaxed the cells to zero pressure, though a cube keeps a shear stress of about 1 GPa, and aged them: it put a vacancy (neutral, and +2) or a proton at each O, or a hydride beside each metal atom, relaxed, undid that and relaxed again, and kept any form that was over 0.04 eV lower with no O–O or metal–metal bond. A wider search can still find lower ones. A sputtered or ALD film isn't made so, and its structure may differ.", "known_errors": "At 30 sites of ten such defects in three compositions, r²SCAN's search was repeated with up to twice the starts and other random shakes. Of their 55 forms, 51 kept their energy within 0.05 eV. The other four differed by 0.3 to 0.5 eV (20 to 35% of r²SCAN's mean gap), two each way, so a search can miss a lower form. In cells four times as large, relaxed again in r²SCAN at the lower cutoff and with no new search, 55 formation energies moved by 0.13 eV, and 39 levels by 0.12 (root mean squares; both about 9% of that gap). Those of charged added O, of two holes and of two trapped electrons moved by up to 0.5. At the same structures, 16 r²SCAN levels differed in VASP by 0.04 eV, and 47 formation energies by 0.08 (root mean squares; 3 and 6% of that gap).", "lab_check": "No energy or level of this defect in an amorphous film was compared with a measurement, so those and their trends with composition are unchecked. In crystals, the enthalpies of making ZnF₂ and GaF₃ from their metals' oxides and F₂, with O₂ given off, were compared with measured ones, at 298 K and with r²SCAN's harmonic modes. HSE06's were 2.5% off (0.05 eV for each F; a root mean square), within our bar of 0.2 eV, r²SCAN's and DD-PBE0's 3%, and HISS's 6%. HSE06's gap of amorphous InGaZnO₄ is 21% under measured ones, and DD-PBE0's and HISS's are 8 to 9% over.", "cell": {"atoms": "In60 Zn12 O102", "side_Å": 13.24, "film's_density_g/cm³": 6.63}, "site": "cell 5, site 143, an O that was chosen at random, apart from its cell's others, though its defect then led to a lower form of the cell", "cell's_gap_eV": {"r²SCAN": 0.84, "HSE06": 1.88, "DD-PBE0": 2.51, "HISS": 2.76, "HSE06, relaxed": 1.95}, "calculated_static_permittivity_in_the_correction": 15.4, "charges": [{"charge": "−1", "starting_structures": "45", "it_is": "a fluoride ion", "its_anions": [{"atom": "F", "its_metals_(and_how_many_O_each_has)": "Zn at 2.01 Å (3 O), In at 2.14 Å (5 O)", "Bader_charge_e": -0.81}], "from_the_chosen_site_Å": 2.48, "film's_change": {"furthest_move": "O by 0.39 Å"}, "atoms_within_3.5_Å_xyz": "F 0.00 0.00 0.00; Zn -1.80 -0.42 0.78; In -0.72 1.53 -1.31; O 1.44 -1.96 -0.91; Zn 0.69 -0.81 -2.38; O 2.26 0.32 1.44; O -2.41 1.30 0.03; O -1.22 -0.29 -2.44; O -1.19 -0.29 2.54; O 0.51 2.87 -0.22; O 1.08 1.13 -2.53; Zn 2.81 -0.97 0.07; O -1.97 -2.24 0.08; In 0.89 -0.65 2.81; In 0.04 -3.11 0.23; In 2.36 2.19 0.65; O 0.93 -2.59 2.02", "its_own_atoms'_wavenumbers_cm⁻¹": [373, 333, 211], "of_which_the_images'_correction_in_r²SCAN_eV": 0.08, "to_add_for_a_free_energy_eV": {"against": "1 bar of F₂", "100 °C": 0.33, "250 °C": 0.46}}], "notes": ["Adding this defect and undoing it lowered the cell by 0.36 eV in r²SCAN, so the search began again from the lower cell, in which the chosen O may have moved, and all values are counted from that."], "note_on_the_runs": "A run of rough relaxations has up to four, with the time of all and the steps of the longest.", "run_times": ["rough r²SCAN relaxations of a search, in our DFT code, 41 runs (174 to 175 atoms): 65 to 2,253 s each on 4 vCPUs (AMD EPYC, Intel Xeon).", "relaxations with a learned potential, and not DFT, 3 runs (175 atoms): 5 to 7 s each on one shared H100.", "r²SCAN relaxation and single point, in our DFT code, 5 runs (174 to 175 atoms): 244 to 407 s each on 8 vCPUs (AMD EPYC, Intel Xeon).", "single points in HSE06, DD-PBE0, HISS, with the search for lower states, in our DFT code, 2 runs (174 to 175 atoms): 51 s each on one H100.", "HSE06 relaxation and single point, in our DFT code, 2 runs (174 to 175 atoms): 23 to 27 s each on one H100.", "r²SCAN force constants by finite differences, in our DFT code, 2 runs (174 to 175 atoms): 224 to 335 s each on 8 vCPUs (AMD EPYC, Intel Xeon).", "the molecule F₂ in each method, with its modes, in our DFT code (2 atoms): 262 s on 8 vCPUs (AMD EPYC 9755).", "rough r²SCAN relaxations of a search, in our DFT code (174 atoms): 108 s on 8 vCPUs (AMD EPYC).", "single points in r²SCAN, HSE06, DD-PBE0, HISS, with the search for lower states, in our DFT code (174 atoms): 150 s on one H100.", "single points in HSE06, with the search for lower states, in our DFT code (174 atoms): 45 s on one H100."]}